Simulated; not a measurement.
{"reaction": "NiBr → Ni + Br", "what": "Loss of Br from nickel monobromide as a radical, in the gas", "about": "Each species is calculated as one uncharged molecule in vacuum, in its lowest form found, whatever its form in a real solid, liquid or vapour. Molecules are chosen to fill series, and some have never been made.", "series": ["Loss of Br from MBr as a radical, in the gas", "Loss of X from NiX as a radical, in the gas"], "method": {"program": "The DFT code, in Gaussian basis sets, with all electrons and scalar relativity (X2C).", "structures": "Shapes, conformers and spins were searched with the learned potential OrbMol-v2. The lowest few of each spin were then relaxed in PBE0-D3(BJ), which also gave the harmonic vibrations. That used x2c-TZVPPall on C and H, and the energies' basis on other atoms.", "energies": "Single points on those structures, each with a search for lower electronic states, in x2c-TZVPPall (quadruple zeta from K on) with added diffuse functions, and with no counterpoise correction. Open shells are unrestricted, and so is a singlet where that lowers it. Each species has the spin that is lowest in ωB97M-V, which is the main method. ωB97M(2) is a double hybrid. Its second-order term can fail badly for a partly filled d shell, above all in the first row.", "CCSD(T)": "On restricted Hartree–Fock orbitals, in x2c-TZVPPall, plus MP2's change on going to x2c-QZVPPall with added diffuse functions. Hf to Hg instead have cc-pwCVTZ-PP and cc-pwCVQZ-PP, with core potentials. The valence is correlated, with any shells just under it, and the rest is frozen. It isn't extrapolated to a complete basis.", "thermal_terms": "An ideal gas at 1 bar, of rigid rotors with PBE0-D3(BJ)'s unscaled harmonic vibrations. The entropy of modes under about 100 cm⁻¹ is damped by Grimme's formula. Only one conformer counts, so entropies and free energies of floppy molecules are rough. All the methods share these terms, and the spin–orbit shift.", "charges_and_bond_orders": "Intrinsic charges and spin populations come from the DFT code's own form of intrinsic atomic orbitals, and bond orders are Wiberg–Mayer indices in similar orbitals.", "spin_orbit_coupling": "Only degenerate radicals' first-order lowering is counted, from their PBE0 orbitals, or for a free atom from the DFT code's built-in PBE atom."}, "check_against_measurements": "On 30 measured transition metals' bond enthalpies (nearly all to F, Cl or methyl, and none of them to Zr or Hf), ωB97M-V is off by a mean of 18 kJ/mol (4.8%), and passes the marks that were set beforehand. Its changes between like molecules are 23% off, and 47 of the 49 clear ones have the right sign. The other methods' mean errors are PBE0-D3(BJ) 3.7%, r²SCAN-D4 6.2%, ωB97M(2) 5.3%, CCSD(T) 3.8% on 25. CCSD(T)'s leaves out 1 case with a free Cu atom or opposed spins, withheld by a rule made after this check showed that such values can be far off.", "check_of_the_search": "Of 139 random reactions that were searched again, with 2.5 times the effort and other random starts, 0 of 263 species and 2 of 32 saddles came out over 4 kJ/mol lower. The largest fall in a barrier was 41 kJ/mol (13%). The reaction enthalpies moved by a mean of 0.1 kJ/mol (0.04%). That leaves out 1 whose repeat hadn't ended.", "doubts": ["Some of these results are doubtful; see the notes after them."], "products_less_reactants": {"enthalpy_at_298_K_kJ_per_mol": {"ωB97M-V": 318.0, "PBE0-D3(BJ)": 320.1, "r²SCAN-D4": 323.4, "ωB97M(2)": 355.8, "CCSD(T)": 310.9}, "agreement": "The 5 values agree on its sign. They span 45 kJ/mol, or 14% of ωB97M-V's.", "its_parts_kJ_per_mol": {"ωB97M-V electronic energy": 332.4, "spin–orbit shift": -15.2, "PBE0-D3(BJ) zero-point energy": -1.9, "heating to 298 K": 2.7}, "PBE0-D3(BJ)_entropy_at_298_K_J_per_mol_K": 98, "ωB97M-V_Gibbs_energy_at_1_bar_kJ_per_mol": {"298 K": 289, "500 K": 269, "700 K": 248}, "D3(BJ)_dispersion's_part_of_PBE0's_value_kJ_per_mol": 3.2}, "the_broken_bond_in_PBE0-D3(BJ)": {"ligand": "Br", "distances_Å": {"Ni–Br": 2.182}, "bond_order": 0.78, "relaxed_force_constant_N_per_m": 206, "ligand's_intrinsic_charge_e": -0.54, "ligand's_Bader_charge_e": -0.49, "electronic_energy_to_part_the_unrelaxed_fragments_kJ_per_mol": 334, "their_relaxation_afterwards_kJ_per_mol": {"the rest": 0, "the ligand": 0}}, "ceilings_on_the_rate": {"method": "A rough ceiling, as no path was searched: the equilibrium constant, times the rate at which the two products would rejoin if every collision of hard spheres 5 Å across did so, and at most kT/h. A barrier to rejoining, a change of spin or the need to line up makes the real rate lower, perhaps by powers of ten. It's the forward rate alone, in the high-pressure limit, so a small molecule at a reactor's pressure can be far slower, and a surface far faster. The rates aren't checked against measurements, and an error of 10 kJ/mol changes one 8-fold at 300 °C. The methods share their entropies, whose error can be tenfold too, and isn't in the spread.", "200 °C": {"log10_of_the_rate_per_s": {"ωB97M-V": -20.1, "PBE0-D3(BJ)": -20.4, "r²SCAN-D4": -20.7, "ωB97M(2)": -24.3, "CCSD(T)": -19.3}, "spread_across_methods_in_powers_of_ten": 5.0, "in_ωB97M-V": {"set_by": "the products' parting", "ΔH_kJ_per_mol": 319, "log10_of_the_prefactor_of_exp(−ΔH/RT)_per_s": 15.1}}, "300 °C": {"log10_of_the_rate_per_s": {"ωB97M-V": -14.0, "PBE0-D3(BJ)": -14.2, "r²SCAN-D4": -14.5, "ωB97M(2)": -17.5, "CCSD(T)": -13.4}, "spread_across_methods_in_powers_of_ten": 4.1, "in_ωB97M-V": {"set_by": "the products' parting", "ΔH_kJ_per_mol": 320, "log10_of_the_prefactor_of_exp(−ΔH/RT)_per_s": 15.1}}, "400 °C": {"log10_of_the_rate_per_s": {"ωB97M-V": -9.7, "PBE0-D3(BJ)": -9.9, "r²SCAN-D4": -10.2, "ωB97M(2)": -12.7, "CCSD(T)": -9.2}, "spread_across_methods_in_powers_of_ten": 3.5, "in_ωB97M-V": {"set_by": "the products' parting", "ΔH_kJ_per_mol": 320, "log10_of_the_prefactor_of_exp(−ΔH/RT)_per_s": 15.1}}}, "species": [{"species": "NiBr", "name": "nickel monobromide", "formula": "BrNi", "spin": "doublet", "⟨S²⟩_in_ωB97M-V": 0.77, "spins_tried": ["doublet", "quartet"], "starts_relaxed": {"by the learned potential": 14, "by DFT, until clearly higher": 2}, "in_PBE0-D3(BJ)": {"bonds_to_the_centre": [{"ligand": "Br", "count": 1, "distances_Å": {"Ni–Br": 2.182}, "bond_order": 0.78, "relaxed_force_constant_N_per_m": 206, "ligand's_intrinsic_charge_e": -0.54}], "centre's_charge_e": {"intrinsic": 0.54, "Bader": 0.49}, "centre's_intrinsic_spin_population": 1.0, "dipole_moment_D": 4.56, "highest_filled_level_eV": -6.71, "orbital_gap_eV": 3.74, "zero_point_energy_kJ_per_mol": 1.9, "entropy_at_298_K_J_per_mol_K": 253, "strongest_harmonic_infrared_bands_[cm⁻¹,km/mol]": [[322, 12]], "atoms_Å": "Ni 0.000 0.000 0.000; Br -1.183 -1.806 -0.321"}}, {"species": "Ni", "name": "nickel atom", "formula": "Ni", "spin": "triplet", "⟨S²⟩_in_ωB97M-V": 2.003, "spins_tried": ["singlet", "triplet"], "electronic_energies_of_other_low_spins_over_this_one_kJ_per_mol": {"broken-symmetry singlet (a mixture of spins, with ⟨S²⟩ = 1.00 in ωB97M-V)": {"ωB97M-V": 23.7, "PBE0-D3(BJ)": 16.1, "r²SCAN-D4": 34.2, "ωB97M(2)": -5.8}}, "in_PBE0-D3(BJ)": {"centre's_intrinsic_spin_population": 2.0, "dipole_moment_D": 0.0, "highest_filled_level_eV": -5.44, "orbital_gap_eV": 2.81, "zero_point_energy_kJ_per_mol": 0.0, "entropy_at_298_K_J_per_mol_K": 176, "atoms_Å": "Ni 0.000 0.000 0.000"}}, {"species": "Br", "name": "bromine atom", "formula": "Br", "smiles": "[Br]", "spin": "doublet", "⟨S²⟩_in_ωB97M-V": 0.752}], "notes_on_the_results": {"doubts": ["The methods disagree on the spin of Ni: the broken-symmetry singlet (a mixture of spins, with ⟨S²⟩ = 1.00 in ωB97M-V) is lower in ωB97M(2). Every value is for the triplet."]}, "run_times": ["search over shapes, conformers and spins, with the learned potential OrbMol-v2 (2 atoms): 10 s on 4 vCPUs (Intel Xeon).", "PBE0-D3(BJ) relaxations and vibrations, in the DFT code, 3 runs (1 to 2 atoms): 7 to 285 s each on 4 vCPUs (AMD EPYC, Intel Xeon).", "single points in four functionals, with PBE0's charges and bond orders, in the DFT code, 4 runs (1 to 2 atoms): 12 to 112 s each on 4 vCPUs (AMD EPYC, Intel Xeon).", "CCSD(T) in a triple-zeta basis, and MP2 in a quadruple-zeta one, in the DFT code, 3 runs (1 to 2 atoms): 4 to 132 s each on 4 vCPUs (AMD EPYC).", "PBE0-D3(BJ) single points of the two unrelaxed fragments, in the DFT code (1 atoms): 10 s on 4 vCPUs (AMD EPYC)."]}